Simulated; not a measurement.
{"formula": "Au5In2Ge", "space_group": "P1", "property": "relaxed structure and formation energy", "method": {"name": "r²SCAN", "program": "dft", "known_error": "On alloys and other crystals with few anions or none in our tests, it missed measured formation enthalpies by 0.05 eV per atom and volumes by 1.5% on average. Its competing phases and elements may have used any of our builds. Put on one zero, their energies agreed within 0.13 meV per atom in nine of ten, but about one magnetic run in fifty ended in another state."}, "notes": ["DFT took every step of the relaxation. No distortion of lower symmetry was looked for, except any that an order of spins or orbitals brings, so the crystal may be unstable against one.", "The values with spin–orbit coupling rest on a further run, with no atom moved. All the others leave it out.", "The hull is built from a list of measured and predicted phases of these elements, in the same method. Most of those were relaxed by a learned potential and then loosely by DFT, which in a few left the potential's cell as it was.", "In our tests the cohesive energies of 22 transition metals missed by 0.4 eV per atom on average, and a compound carries its elements' errors in proportion.", "The states at the Fermi level are averaged over about 0.1 eV.", "A label such as Au1 counts that element's sites, in the structure's order.", "The formation energy is relative to fcc Au, tetragonal In and diamond Ge.", "Our list of phases has no other structure of this formula, so none was compared."], "caution": "Some of these results are doubtful; see the notes after them.", "values": {"formation_energy_eV_per_atom": -0.075, "energy_above_hull_meV_per_atom": 67, "cohesive_energy_eV_per_atom": 3.3, "band_gap_eV": 0.0, "states_at_fermi_level_per_eV_per_atom": 0.31, "unenhanced_sommerfeld_coefficient_mJ_per_K2_per_mol_of_atoms": 0.72, "density_g_per_cm3": 13.53, "volume_Å3_per_atom": 19.74, "magnetic_order": "none", "formation_energy_with_spin_orbit_eV_per_atom": -0.077, "band_gap_with_spin_orbit_eV": 0.0, "states_at_fermi_level_with_spin_orbit_per_eV_per_atom": 0.31, "dimensions_of_bonding": 3, "is_polar": true, "nearest_neighbours_Å": {"Au–Ge": 2.65, "Au–In": 2.77, "Au–Au": 2.81}, "neighbours": {"Au1": "7 Au at 2.81 to 2.93 Å, 2 In at 3.29 and 3.39 Å and 1 Ge at 3.32 Å", "Au2 and Au3": "2 Ge at 2.65 to 2.96 Å, 5 Au at 2.81 to 3.03 Å and 2 In at 2.77 to 2.83 Å", "Au4": "2 Ge at 2.70 and 2.95 Å, 4 In at 2.82 to 3.04 Å and 4 Au at 2.93 to 3.03 Å", "Au5": "4 In at 2.81 to 3.07 Å, 5 Au at 2.82 to 2.95 Å and 1 Ge at 2.98 Å", "In1": "7 Au at 2.81 to 3.39 Å and 1 In at 3.27 Å", "In2": "7 Au at 2.77 to 3.29 Å and 1 In at 3.27 Å", "Ge": "8 Au at 2.65 to 3.32 Å"}, "shortest_distances_of_other_pairs_Å": {"In–Ge": 3.49}, "lowest_mixture_of_other_formulas": [{"formula": "Au10In3", "space_group": "P6_3/m", "share_of_atoms": 0.696, "formation_energy_eV_per_atom": -0.131, "structure_is_from": "the Materials Project"}, {"formula": "AuIn", "space_group": "Cmcm", "share_of_atoms": 0.179, "formation_energy_eV_per_atom": -0.28, "structure_is_from": "our own calculations"}, {"formula": "Ge", "share_of_atoms": 0.125}], "energy_above_that_mixture_meV_per_atom": 67}, "structure": {"cell": {"a": 5.468, "b": 5.483, "c": 5.551, "alpha": 98.94, "beta": 100.92, "gamma": 99.83}, "sites": [["Au", "1a", 0, 0, 0], ["Au", "1a", 0.075, 0.1158, 0.5231], ["Au", "1a", 0.5067, 0.1034, 0.9427], ["Au", "1a", 0.6296, 0.7304, 0.5419], ["Au", "1a", 0.9336, 0.4709, 0.8758], ["In", "1a", 0.0894, 0.5981, 0.3987], ["In", "1a", 0.4765, 0.6109, 1.0153], ["Ge", "1a", 0.5395, 0.1747, 0.434]], "relaxed_in": "r²SCAN", "before_relaxation": {"source": "a calculated one from the Alexandria database", "space_group": "P1", "cell": {"a": 5.589, "b": 5.601, "c": 5.708, "alpha": 101.86, "beta": 104.23, "gamma": 102.35}, "sites": [["Au", "1a", 0, 0, 0], ["Au", "1a", 0.0666, 0.0986, 0.5257], ["Au", "1a", 0.4924, 0.0389, 0.9173], ["Au", "1a", 0.6004, 0.7023, 0.5115], ["Au", "1a", 0.8719, 0.4452, 0.8287], ["In", "1a", 0.0417, 0.557, 0.365], ["In", "1a", 0.4284, 0.5454, 0.9779], ["Ge", "1a", 0.4948, 0.1162, 0.3939]]}}, "notes_on_the_results": {"notes": ["The crystal's relaxation moved far from the starting structure.", "No lower state came from starting with parallel spins."]}, "run_times": {"relaxation_and_ground_state": ["The learned potential PET-MAD, first guess at the structure, which DFT may not use (8 atoms): 18 s on 4 vCPUs (Intel Xeon).", "r²SCAN single point, 4 runs (8 atoms): from 25 s to 43 s (both of those: 4×4×4 k-mesh, spin-polarised) on 4 vCPUs, summing to 2.3 min.", "r²SCAN single point, 6 runs (8 atoms): from 16 s (240 k-points, spin-polarised, light settings) to 30 s (630 k-points) on 16 vCPUs (AMD EPYC), summing to 2.2 min.", "r²SCAN relaxation, 5 runs (8 atoms): from 14 s (100 k-points, 5 steps) to 1.7 min (672 k-points, 8 steps) on 16 vCPUs (AMD EPYC), summing to 5.5 min.", "r²SCAN single point with band energies (8 atoms, 315 k-points, bands at 790 k-points): 37 s on 16 vCPUs (AMD EPYC).", "r²SCAN single point with density of states (8 atoms, 128 k-points, 1,024-point k-mesh for the density of states): 21 s on 16 vCPUs (AMD EPYC).", "r²SCAN+SOC single point with density of states (8 atoms, 128 k-points, 1,024-point k-mesh for the density of states): 3.4 min on 16 vCPUs (Intel Xeon).", "Together these used 3.4 vCPU-hours."]}}